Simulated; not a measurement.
{"formula": "SrPd4Sn2", "space_group": "P4_2/mnm", "property": "electric field gradients and quadrupole couplings", "method": {"name": "r²SCAN", "program": "our DFT code", "known_error": "In our tests on 74 crystals, 83 quadrupole couplings of various elements lay typically 10% from the measured ones, and within 25% four times in five, though small ones can be far off."}, "notes": ["The gradients are for atoms at rest. Vzz is the tensor's principal value of largest size. A coupling is the size of eQVzz/h, for the isotope's tabulated quadrupole moment Q (Stone, IAEA, INDC(NDS)-0833, 2021).", "Spin–orbit coupling is left out, which can move the gradients at and beside Sn. In our tests it moved some heavy elements' by next to nothing, and Bi's in Bi₂Se₃ by over half.", "The gradient at Pd is what is left of large parts that cancel. In our repeats of gradients over 0.3 × 10²¹ V/m² that passed our other checks, our DFT code's and VASP's sizes differed by over a quarter at 3 of 36 sites of Pd and 12 of 55 of Pt."], "caution": "Some of these results are doubtful; see the notes after them.", "structure": {"cell": {"a": 8.27, "c": 4.121}, "sites": [["Sr", "2a", 0, 0, 0], ["Pd", "8i", 0.1593, 0.5803, 0], ["Sn", "4f", 0.2758, 0.2758, 0]], "relaxed_in": "r²SCAN", "starting_structure": "a calculated one from the Alexandria database"}, "values": {"sites": {"Sr": {"Vzz_1e21_V_per_m2": -1.49, "asymmetry": 0.59, "isotope": "87Sr", "quadrupole_coupling_size_MHz": 11.0, "highest_NQR_line_MHz": 1.78}, "Pd": {"Vzz_1e21_V_per_m2": -3.17, "asymmetry": 0.13, "Vzz_axis": "at right angles to c (towards a neighbouring Pd)", "isotope": "105Pd", "quadrupole_coupling_size_MHz": 50.6, "highest_NQR_line_MHz": 15.1}, "Sn": {"Vzz_1e21_V_per_m2": 8.05, "asymmetry": 0.06}}}, "ground_state": {"method": "r²SCAN", "program": "our DFT code", "energy_above_hull_meV_per_atom": 73, "magnetic_order": "none"}, "notes_on_the_results": {"notes": ["At Pd, a coarser mesh of k-points changes the gradient by 8%.", "Among the atoms of Pd, Vzz lies along 4 different directions.", "By Löwdin's projections, Pd's d orbitals hold 9.36 electrons, and dxy + dx²−y² − (dxz + dyz)/2 − dz² is −0.01, with z along the axis of Vzz. These counts move charge from anions to cations, so they compare only between sites with like neighbours, and to about 0.03 electron. A positive imbalance makes Vzz more positive, but uneven p orbitals, which aren't counted, often outweigh it.", "At Sr and Sn, a coarser mesh of k-points may change the gradient by up to a quarter, or by 0.04 × 10²¹ V/m² where it is small.", "The remaining notes are on the crystal's structure and ground state.", "The crystal lies 73 meV per atom above another structure of this formula, one built by analogy with a form of SrNi₄Sn₂, in space group I4/mcm."]}, "run_times": {"this_property": ["Our DFT code, r²SCAN single point with electric field gradients (14 atoms, 640 k-points): 22 s on 16 vCPUs (Intel Xeon).", "Our DFT code, r²SCAN single point with electric field gradients (14 atoms, 300 k-points): 38 s on 4 vCPUs (Intel Xeon).", "Our DFT code, r²SCAN single point (14 atoms, 300 k-points): 73 s on 4 vCPUs (Intel Xeon).", "Together these used 13 vCPU-minutes."]}}